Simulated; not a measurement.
{"formula": "Pt", "space_group": "Fm-3m", "property": "phonon-limited electrical resistivity", "method": {"name": "Harmonic phonons and their coupling to the electrons by linear response in PBEsol, with spin–orbit coupling, and then the Boltzmann equation, whose result our own script scales to the converged plasma energy", "program": "dft", "known_error": "In our tests on 16 heavy metals it gave 0.6 to 1.3 times the measured resistivities, and typically 0.85 times."}, "notes": ["The mesh of phonons stands for a supercell 14 Å wide. The electrons' smearing of 0.4 eV, with which the phonons were calculated, can hide a weak charge-density wave.", "The wire is a square one, whose walls scatter every electron diffusely.", "Spin fluctuations are left out, and if they are strong here they would add to the resistivity.", "In our tests on 19 superconductors, which were without spin–orbit coupling, λ in PBEsol missed the value inferred from experiment by a factor of 1.4 on average.", "It's in PBEsol since the DFT code's linear response in r²SCAN doesn't take spin–orbit coupling."], "caution": "Some of these results are doubtful; see the notes after them.", "structure": {"cell": {"a": 3.94}, "sites": [["Pt", "4a", 0, 0, 0]], "relaxed_in": "r²SCAN", "starting_structure": "a measured one from the Crystallography Open Database"}, "values": {"resistivity_300K_microohm_cm": 9.6, "resistivity_rise_300K_percent_per_K": 0.35, "resistivity_77K_microohm_cm": 1.8, "resistivity_of_8nm_wire_along_best_of_three_axes_300K_microohm_cm": 16, "current_weighted_mean_free_path_300K_nm": 5.9, "drude_lifetime_300K_fs": 8.9, "electronic_thermal_conductivity_by_wiedemann_franz_300K_W_per_m_K": 76, "plasma_energy_eV": 7.6, "root_mean_square_fermi_speed_1e6_m_per_s": 0.44, "states_of_both_spins_at_fermi_level_per_eV_per_atom": 1.72, "electron_phonon_coupling_lambda": 0.46, "transport_electron_phonon_coupling": 0.48, "phonon_energy_below_which_half_of_the_transport_coupling_lies_meV": 13}, "measured": ["The measured resistivity is 10.5 μΩ cm, at 293 K (quoted by Wikipedia).", "A measured resistivity includes scattering by defects, and in a magnet by spins.", "Measured: electron–phonon coupling constant 0.6 (empirical, from tunnelling, Tc and specific heat).", "Measured: plasma energy 5.1 eV.", "Measured: plasma energy 6.6 eV (300 K, infrared Drude fit).", "Measured: resistivity 9.8 μΩ cm (293 K, conductivity).", "Measured: resistivity 10 μΩ cm (293 K, wire).", "Measured: resistivity 10 μΩ cm (293 K)."], "ground_state": {"method": "r²SCAN", "program": "dft", "energy_above_hull_meV_per_atom": 0, "magnetic_order": "none"}, "notes_on_the_results": {"notes": ["The values aren't for the structure given, but for the one to which it relaxes again in PBEsol without spin–orbit coupling, where its volume is 1.7% smaller.", "In μΩ cm, the resistivity is 1207 times the transport coupling, λ_tr, over the square of the plasma energy in eV, times 0.98 for how fully 300 K excites the phonons, and times 0.96 for the rest: the current favours the states that scatter least, and the bands change within kT of the Fermi level. The rise with temperature and the value at 77 K are by Ziman's formula, which at 77 K lay 10 to 80% above the full Boltzmann equation in our tests.", "The mean free path isn't scaled to the converged plasma energy, and its convergence with the mesh for the Fermi surface wasn't checked. With an eighth of the points on the mesh for the Fermi surface, the resistivity comes out within 1%, and the wire's differs by 2%. The full mesh's density of states is within 3% of the converged one. The phonons' own mesh wasn't refined. The phonons were calculated directly at none of the wavevectors that would double the primitive cell, so an instability there could be missed.", "The remaining notes are on the crystal's structure and ground state.", "Learned potentials relaxed some other structures of this formula and put them higher, and DFT didn't calculate them, so one may still be lower."]}, "run_times": {"this_property": ["PBEsol single point (1 atom, 8×8×8 k-mesh): 1 s on 4 vCPUs (Intel Xeon).", "PBEsol relaxation, 2 runs (1 atom): 5 s (18×18×18 k-mesh, 5 steps) and 8 s (24×24×24 k-mesh, 4 steps) on 4 vCPUs (Intel Xeon).", "PBEsol+SOC DFPT electron–phonon coupling with its ground state, Boltzmann resistivity and Eliashberg equations (1 atom, 15×15×15 k-mesh, 5×5×5 q-mesh, 42×42×42 fine k- and q-mesh): 4.0 min on 60 vCPUs (AMD EPYC).", "Together these used 4.0 vCPU-hours."]}}